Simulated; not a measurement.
{"defect": "interstitial H", "place": "5.2 Å into the β-Ga₂O₃ from interface 2, β-Ga₂O₃(-201) over amorphous SiO₂", "stack": "amorphous SiO₂ on β-Ga₂O₃(-201)", "series": ["interstitial H in a stack of amorphous SiO₂ on β-Ga₂O₃(-201), by its depth at interface 2, β-Ga₂O₃(-201) over amorphous SiO₂"], "model": "The clean cell has 249 atoms and is 10.6 × 10.6 Å in the plane. It repeats 14 Å of β-Ga₂O₃ and 13 Å of amorphous SiO₂, with no vacuum. The periodic stack has 14 Å of β-Ga₂O₃(-201), at its own lattice, and 13 Å of amorphous SiO₂, with two abrupt interfaces and no hydrogen. The glass was melted and quenched between the crystal's faces, with springs to keep the crystal whole, on the learned potential NEP89, and then annealed on the learned potential PET-MAD, while a restraint kept the layers from polarising along the normal. This one was chosen from 8 that r²SCAN relaxed, by their energies, gaps, built-in fields and odd coordinations. r²SCAN aged it by keeping whichever of 210 local disturbances lowered it, and relaxed its atoms and its period. In r²SCAN its highest filled orbital is a tail state, mostly on one O atom. It is one model of many possible local structures. In HSE06 the clean stack has filled states on O up to 0.4 eV over the crystal's valence edge, which can take a hole from a defect.", "method": "Plane-wave PAW DFT in our DFT code, with waves that fade out about a cutoff of 510 eV and end at 561, the one k-point (¼, ¼, ¼) and 0.01 eV of Gaussian smearing. The meta-GGA r²SCAN and the screened hybrid HSE06 each relaxed all the atoms, at a fixed lattice. The learned potential PET-MAD, which knows no charge, relaxed 70 starts near this site and proposed 29 forms. Rough neutral single points, and then the relaxed states' orbitals, suggested which charges could be stable with the Fermi level between about -0.3 and 4.4 eV on HSE06's scale below. No charge past ±4 was tried, nor past ±2 in a cell that differs from the clean one only by an O atom or an added H. r²SCAN relaxed the likeliest forms, and some that were built by rule, with the charge +1, 0 or −1. In each charge that it held, it also relaxed any new form among the lowest two that another learned potential found from those forms and 32 or more distortions. That search had two rounds, whose starts and forms are counted together, repeats included. The second had more and other distortions, and handed up to twice as many forms to r²SCAN. HSE06 relaxed the lowest of them and further starts, with the charge +1, 0 or −1. Each charge's lowest state was then solved again, in every functional, with a free spin and a search for lower electronic states. A charge counts only if it stays at the defect. Its periodic images are removed by this study's own solution of Komsa and Pasquarello's model, with a Gaussian charge and a fitted dipole between layers of calculated permittivity, lined up at the far atoms. As a check, HSE06 relaxed each state again in a cell of twice the area, without that search. A layer's band edges are calculated apart, in the same functional on a k-mesh, and lined up by the potential at its inner atoms. They are the bulk material's, and lack a thin layer's confinement, though a monolayer's are those of the lone sheet. A crystal's have r²SCAN's shift from spin–orbit coupling, which nothing else has, and a glass's lie in the tails of its bands. No energy has vibrations or temperature.", "known_errors": "Against 10 measured levels of dangling bonds at Si and SiC under SiO₂, HSE06 was 0.58 eV off on average (28% of the gap). That failed our check, as it did no better between like cases than predicting no change. On Si its +1/0 levels were on average 0.31 eV too low (28%), and its 0/−1 levels 0.13 eV too high (12%). On SiC those of a C adatom over a second-layer C, which may not be the measured centre, were 2.01 eV too high (62%). Against 46 measured levels of main-group defects in bulk crystals, placed in the middle of such stacks' channels, HSE06 gave a value for 43, and was 0.13 eV off on average (7% of the gap). That missed our marks, but beat predicting no change between like cases. Against 24 measured levels of transition metals placed likewise, HSE06 was 0.18 eV off on average (13% of the gap). That passed our check. Against 9 measured levels in insulators, which are less surely assigned, HSE06 gave a value for 7, and was 0.54 eV off on average (8% of the insulator's calculated gap), mostly too low. That missed our marks, but beat predicting no change between like cases. Against 36 measured valence offsets at insulators, HSE06 was 0.73 eV off on average (36% of their size), mostly too low. That missed our marks, but beat predicting no change between like cases. HSE06's isotropic hyperfine couplings were a median of 22% from 9 measured ones. That missed our marks, but beat predicting no change between like cases. This stack's HSE06 barrier for holes from β-Ga₂O₃ into amorphous SiO₂, as a mean over its interfaces, is 0.39 eV (39%) under the median of 3 laboratories' measurements, which span 0.8 eV. A 4×4 k-mesh moved r²SCAN's formation energies of seven defects by up to 0.03 eV (about 1%) in a stack on Si that is 12 Å wide, and a Si vacancy's by 0.18 eV (about 5%) in one of 11 Å. The search for forms had one round unless the method says two, and it can miss a lower one, above all in a glass. After one round, a harder search put some charge over 0.1 eV lower in r²SCAN in 18 of 70 random defects, by 0.55 eV on average (19% of those formation energies) and up to 1.3. After two, a third round did so in 8 of 50 others, by 0.47 eV on average (23% of those formation energies) and up to 1.0. A state with fewer than two unpaired electrons had our DFT code's light search for lower electronic states, and its standard one lowered none of 180 such states. In 139 defects, VASP's r²SCAN levels on the same structures differed by 0.02 eV on average (0.8% of the first layer's HSE06 gap).", "notes": ["In HSE06's charge 0 the H is no atom or hydride, but still a proton on an anion, and each electron beyond charge +1 lies on the stack's own atoms beside it.", "At a level outside the gap of β-Ga₂O₃, one of the two charges would in time give its carrier to those bands. It stays at the defect here, since this thin cell's gap is wider or its own atoms hold it."], "conventions": "Edges, levels and orbitals count from each functional's own valence edge of β-Ga₂O₃, where that layer comes nearest to the defect. A formation energy has the Fermi level there, and exchanges atoms with H₂ molecules. Atoms keep their numbers in the clean stack. The near atoms' places count from the defect's centre, with z across the layers. Each is at its periodic image nearest that, so a bond may cross the cell's edge. An IAO charge is an atom's charge in our DFT code's intrinsic atomic orbitals. A distortion includes any shift of whole layers against each other, which so small a cell can exaggerate.", "band_edges_eV": {"HSE06": {"β-Ga₂O₃": {"valence": 0.0, "conduction": 4.19}, "amorphous SiO₂": {"valence": -0.4, "conduction": 7.07}}, "HISS": {"β-Ga₂O₃": {"valence": 0.0, "conduction": 5.35}, "amorphous SiO₂": {"valence": -0.41, "conduction": 8.13}}, "TASK": {"β-Ga₂O₃": {"valence": 0.0, "conduction": 4.22}, "amorphous SiO₂": {"valence": -0.46, "conduction": 8.04}}, "r²SCAN": {"β-Ga₂O₃": {"valence": 0.0, "conduction": 3.02}, "amorphous SiO₂": {"valence": -0.37, "conduction": 5.99}}, "G₀W₀ from HSE06, in the bulk crystal, on HSE06's scale, with no like correction to the defect's levels": {"known_error": "G₀W₀'s edges aren't shown to be better than the hybrids'. It has no vertex terms or vibrations, its gap of Si is 1.41 eV, or 26% over the 1.12 measured at room temperature, and a start from r²SCAN made seven crystals' gaps 6 to 15% narrower.", "β-Ga₂O₃": {"valence": -1.09, "conduction": 4.38}}}, "lowest held charges as the Fermi level rises through the gap of β-Ga₂O₃": {"HSE06": ["+1", "−1"], "HISS": ["+1", "−1"], "TASK": ["+1", "−1"], "r²SCAN": ["+1", "−1"]}, "charge_transition_levels": [{"charges": "+1/0", "eV": {"HSE06": 4.6, "HISS": 5.54, "TASK": 4.17}, "against β-Ga₂O₃": {"over the conduction edge": ["HSE06", "HISS"], "in the gap": ["TASK"]}, "in_HSE06": {"both_charges_can_be_the_lowest": false, "mass_weighted_distortion_angstrom_root_u": 3.5, "from the edges of β-Ga₂O₃, eV": {"over_valence": 4.6, "under_conduction": -0.41}, "from the edges of amorphous SiO₂, eV": {"over_valence": 5.0, "under_conduction": 2.47}, "at the fixed atoms of charge 0": {"vertical_level_eV": 3.22, "relaxation_energy_eV": 1.39}, "eV in a cell of twice the area": 4.57}}, {"charges": "+1/−1", "eV": {"HSE06": 3.91, "HISS": 4.64, "TASK": 3.26, "r²SCAN": 2.98}, "against β-Ga₂O₃": {"in the gap": ["HSE06", "HISS", "TASK", "r²SCAN"]}, "in_HSE06": {"both_charges_can_be_the_lowest": true, "mass_weighted_distortion_angstrom_root_u": 5.9, "note": "The two charges differ in their bonds, so the distortion and any relaxation energy include that rebonding, which may have a barrier.", "from the edges of β-Ga₂O₃, eV": {"over_valence": 3.91, "under_conduction": 0.29}, "from the edges of amorphous SiO₂, eV": {"over_valence": 4.31, "under_conduction": 3.17}, "eV in a cell of twice the area": 3.9}}, {"charges": "0/−1", "eV": {"HSE06": 3.21, "HISS": 3.75, "TASK": 2.36}, "against β-Ga₂O₃": {"in the gap": ["HSE06", "HISS", "TASK"]}, "in_HSE06": {"both_charges_can_be_the_lowest": false, "mass_weighted_distortion_angstrom_root_u": 3.6, "note": "The two charges differ in their bonds, so the distortion and any relaxation energy include that rebonding, which may have a barrier.", "from the edges of β-Ga₂O₃, eV": {"over_valence": 3.21, "under_conduction": 0.98}, "from the edges of amorphous SiO₂, eV": {"over_valence": 3.61, "under_conduction": 3.86}, "at the fixed atoms of charge −1": {"vertical_level_eV": 0.98, "relaxation_energy_eV": 2.23}, "eV in a cell of twice the area": 3.24}}], "U = E(q+1) + E(q−1) − 2E(q), in eV, by q": {"0": {"HSE06": -1.39, "HISS": -1.79, "TASK": -1.81}}, "charge_states": [{"charge": "+1", "formation_energy_eV": {"HSE06": -2.73, "HISS": -3.42, "r²SCAN": -1.81}, "in_HSE06": {"net_spin_moment_mu_B": 0, "atoms": [{"atom": "H250", "bonds_angstrom": {"O74": 0.963}, "iao_charge": 0.38}], "new_bonds_angstrom": {"O74–H250": 0.96}, "largest_move_of_a_host_atom_angstrom": {"within 5 Å": 0.24, "beyond": 0.09}, "included_correction_for_periodic_images_eV": 0.04, "near_atoms_angstrom": {"H250": [0.34, 0.12, -0.15], "O74": [0.58, -0.33, 0.66], "O63": [-2.2, 0.34, 0.83], "Ga17": [-2.16, 0.28, -1.01], "Ga27": [-1.16, -0.9, 1.95], "Ga21": [1.83, -1.64, 0.0], "O68": [-0.03, 2.45, 0.8], "O101": [1.19, 1.23, -1.93], "Ga26": [1.16, 1.33, 1.91], "O105": [-1.09, -0.77, -2.24], "Ga18": [0.04, 2.44, -1.1], "O119": [1.77, -1.52, -1.83], "O92": [-1.63, 1.91, -1.59], "O66": [-0.62, 0.84, 2.82], "O76": [-1.67, -2.39, 0.83], "Ga11": [0.74, -0.37, -3.01], "O80": [2.71, 1.81, 0.82]}}, "change of HSE06's formation energy in a cell of twice the area, eV": 0.03, "higher_forms_without_the_electronic_search": {"HSE06": [{"eV_higher": 0.09, "net_spin_moment_mu_B": 0, "new_bonds_angstrom": {"Ga18–O139": 1.93, "O68–H250": 0.97}, "broken_bonds_angstrom": {"Ga18–O68": 3.15}}], "r²SCAN": [{"eV_higher": 0.12, "net_spin_moment_mu_B": 0, "new_bonds_angstrom": {"Ga18–O139": 1.94, "O68–H250": 0.97}, "broken_bonds_angstrom": {"Ga18–O68": 3.13}}, {"eV_higher": 0.46, "net_spin_moment_mu_B": 0, "new_bonds_angstrom": {"O68–H250": 0.98}, "broken_bonds_angstrom": {"Ga33–O68": 2.65}}, {"eV_higher": 0.55, "net_spin_moment_mu_B": 0, "new_bonds_angstrom": {"O74–H250": 0.98}}, {"eV_higher": 0.59, "net_spin_moment_mu_B": 0, "new_bonds_angstrom": {"O63–H250": 1.02}, "broken_bonds_angstrom": {"Ga34–O63": 2.72}}]}}, {"charge": "0", "formation_energy_eV": {"HSE06": 1.88, "HISS": 2.12}, "in_HSE06": {"net_spin_moment_mu_B": 1, "atoms": [{"atom": "H250", "bonds_angstrom": {"O74": 1.004}, "iao_charge": 0.31}, {"atom": "Ga17", "bonds_angstrom": {"O92": 1.855, "O99": 1.855, "O63": 1.932, "O105": 2.062}, "bond_angles_degrees": [93.3, 98.4, 100.1, 107.0, 108.9, 144.3], "iao_charge": 0.88, "iao_charge_in_the_clean_stack": 1.14}], "new_bonds_angstrom": {"O74–H250": 1.0}, "largest_move_of_a_host_atom_angstrom": {"within 5 Å": 0.19, "beyond": 0.1}, "hirshfeld_spins": {"Ga17": 0.26, "H250": 0.09, "O74": 0.08, "O105": 0.07}, "hyperfine_couplings_MHz": [{"atom": "Ga17", "isotope": "Ga-69", "isotropic": 2223.4, "principal_values": [2173.5, 2176.2, 2320.3]}, {"atom": "O105", "isotope": "O-17", "isotropic": -144.0, "principal_values": [-163.2, -134.6, -134.3]}, {"atom": "O74", "isotope": "O-17", "isotropic": -137.2, "principal_values": [-158.6, -126.6, -126.3]}, {"atom": "O63", "isotope": "O-17", "isotropic": -125.7, "principal_values": [-145.7, -116.0, -115.5]}], "localised_orbitals": [{"eV": 3.73, "spin": "up", "filling": 1.0, "share_on_the_near_atoms": 0.77, "largest_shares": {"H250": 0.2, "Ga17": 0.19, "O105": 0.08, "O63": 0.07}}], "included_correction_for_periodic_images_eV": -0.01, "near_atoms_angstrom": {"H250": [0.0, 0.0, 0.0], "O74": [0.54, -0.34, 0.77], "Ga17": [-1.98, 0.25, -0.96], "Ga21": [1.78, -1.6, 0.0], "Ga27": [-1.18, -0.89, 1.99], "O63": [-2.29, 0.38, 0.95], "Ga26": [1.14, 1.32, 1.89], "O68": [-0.05, 2.47, 0.82], "Ga18": [0.05, 2.38, -1.09], "O101": [1.23, 1.25, -2.01], "O105": [-1.05, -0.84, -2.43], "O119": [1.78, -1.51, -1.84], "O92": [-1.64, 1.95, -1.63], "O76": [-1.68, -2.39, 0.85], "O66": [-0.63, 0.86, 2.86], "Ga11": [0.76, -0.34, -3.03], "O80": [2.7, 1.81, 0.81], "O99": [-3.68, -0.23, -1.53]}}, "change of HSE06's formation energy in a cell of twice the area, eV": 0.0}, {"charge": "−1", "formation_energy_eV": {"HSE06": 5.09, "HISS": 5.86, "r²SCAN": 4.14}, "in_HSE06": {"net_spin_moment_mu_B": 0, "atoms": [{"atom": "H250", "bonds_angstrom": {"Ga17": 1.606, "Ga18": 1.926}, "bond_angles_degrees": [101.8], "iao_charge": -0.16}], "new_bonds_angstrom": {"Ga17–H250": 1.61, "Ga18–H250": 1.93}, "largest_move_of_a_host_atom_angstrom": {"within 5 Å": 0.34, "beyond": 0.09}, "localised_orbitals": [{"eV": 1.54, "spin": "both", "filling": 1.0, "share_on_the_near_atoms": 0.85, "largest_shares": {"H250": 0.33, "O74": 0.14, "O92": 0.1, "O105": 0.08}}], "included_correction_for_periodic_images_eV": 0.05, "near_atoms_angstrom": {"H250": [-0.35, 0.45, -0.6], "O74": [0.59, -0.41, 1.06], "Ga17": [-1.91, 0.34, -0.95], "Ga21": [1.69, -1.5, 0.08], "Ga27": [-1.08, -0.87, 1.92], "Ga26": [1.14, 1.24, 1.86], "O63": [-2.3, 0.39, 0.94], "Ga18": [0.02, 2.28, -1.06], "O68": [-0.05, 2.49, 0.86], "O101": [1.27, 1.3, -2.07], "O105": [-1.07, -0.86, -2.47], "O119": [1.74, -1.49, -1.79], "O76": [-1.67, -2.38, 0.82], "Ga11": [0.75, -0.31, -2.98], "O66": [-0.66, 0.89, 2.91], "O92": [-1.71, 2.05, -1.67], "O80": [2.7, 1.8, 0.81]}}, "change of HSE06's formation energy in a cell of twice the area, eV": 0.03, "higher_forms_without_the_electronic_search": {"HSE06": [{"eV_higher": 0.08, "net_spin_moment_mu_B": 0, "new_bonds_angstrom": {"Ga17–H250": 1.52}, "broken_bonds_angstrom": {"Ga17–O105": 2.36}}], "r²SCAN": [{"eV_higher": 0.08, "net_spin_moment_mu_B": 0, "new_bonds_angstrom": {"Ga17–H250": 1.52}, "broken_bonds_angstrom": {"Ga17–O105": 2.33}}, {"eV_higher": 0.39, "net_spin_moment_mu_B": 0, "new_bonds_angstrom": {"Ga21–H250": 1.74, "Ga25–H250": 1.64}}, {"eV_higher": 0.43, "net_spin_moment_mu_B": 0, "new_bonds_angstrom": {"Ga21–H250": 1.68, "Ga22–H250": 1.75}}, {"eV_higher": 0.76, "net_spin_moment_mu_B": 0, "new_bonds_angstrom": {"Ga3–O101": 2.21, "Ga18–H250": 1.55}}, {"eV_higher": 1.85, "net_spin_moment_mu_B": 0, "new_bonds_angstrom": {"Ga17–H250": 1.91, "Ga33–H250": 1.56}, "broken_bonds_angstrom": {"Ga33–O63": 2.8, "Ga33–O68": 2.56}}]}}], "charges_tried_and_not_held": {"r²SCAN": {"0": "an electron lay in the stack's own empty states, wholly or in part"}}, "agreement_of_the_functionals": {"formation_energies_of_one_sign": "3 of 3"}, "run_times": ["r²SCAN relaxation in our DFT code (249 atoms): 51 s on 16 vCPUs (AMD EPYC).", "search of the defect's forms with the learned potential PET-MAD, 2 runs (250 atoms): 338 to 366 s each on 16 vCPUs (AMD EPYC, Intel Xeon).", "r²SCAN single point with a search for lower states in our DFT code (249 atoms): 101 s on 16 vCPUs (AMD EPYC).", "r²SCAN rough single points on the proposed forms in our DFT code, 8 runs (250 atoms): 72 to 228 s each on 16 vCPUs (AMD EPYC, AMD EPYC 9755, Intel Xeon).", "r²SCAN relaxation in our DFT code, 25 runs (250 atoms): 11 to 28 s each on one H100.", "relaxations with a learned potential, and not DFT, 4 runs (250 atoms): 8 to 18 s each on one shared H100.", "r²SCAN single point with a search for lower states in our DFT code, 2 runs (250 atoms): 12 s each on one H100.", "HSE06 relaxation in our DFT code (249 atoms): 293 s on 16 vCPUs (AMD EPYC).", "HSE06 single point with a search for lower states in our DFT code (249 atoms): 37 s on one H200.", "HSE06 relaxation in our DFT code, 8 runs (250 to 499 atoms): 15 to 84 s each on one H100.", "HSE06 single point with a search for lower states in our DFT code, 5 runs (250 atoms): 36 to 57 s each on one H100.", "HISS single point with a search for lower states in our DFT code, 4 runs (249 to 250 atoms): 51 to 84 s each on one H100.", "TASK single point with a search for lower states in our DFT code, 3 runs (250 atoms): 12 to 19 s each on one H100.", "TASK single point with a search for lower states in our DFT code (249 atoms): 143 s on 16 vCPUs (AMD EPYC).", "HSE06 relaxation in our DFT code (498 atoms): 26 s on one H200."]}